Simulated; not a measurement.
{"formula": "FeCoSn4", "space_group": "I422", "property": "magnetic ground state among collinear orders", "method": {"name": "r²SCAN", "program": "dft", "known_error": "On metals of V to Ni other than oxides and halides in our tests, it told rightly whether a magnet has a net moment or is an antiferromagnet in 82 of 96, made strong magnets' net moments 14% too large on average, and gave moments to 13 of 22 that have no magnetic order. Its competing phases and elements may have used one too. Put on one zero, their energies agreed within 0.13 meV per atom in nine of ten, but about one magnetic run in fifty ended in another state."}, "notes": ["The moments are spins alone, and a site's is that within a sphere whose radius is about 0.4 of its atom's shortest bond.", "The values with spin–orbit coupling rest on a further run, with no atom moved and the spins started along c. All the others leave it out.", "r²SCAN puts the magnetic metals Cr, Fe and Co too low in energy beside many of their compounds, so one that has been made can seem unstable, most of all where that element is among its competing phases. r²SCAN puts grey tin, the reference for Sn, about 0.1 eV per atom too far below white tin, the metal (against the real difference in Mehl et al., arXiv:2010.07168). So a metal's formation energy can be about 0.1 eV too high for each Sn atom, as our fit to measured intermetallics also finds, with a wide scatter. That changes its energy above the hull only where elemental Sn is a competing phase.", "r²SCAN can give a metal moments that are too large, or that the real one lacks, and can choose the wrong order."], "caution": "Some of these results are doubtful; see the notes after them.", "structure": {"cell": {"a": 6.556, "c": 5.312}, "sites": [["Fe", "2a", 0, 0, 0], ["Co", "2b", 0, 0, 0.5], ["Sn", "8j", 0.3375, 0.8375, 0.25]], "relaxed_in": "r²SCAN", "starting_structure": "a calculated one from the Materials Project"}, "values": {"magnetic_order": "antiferromagnetic", "kind_of_order_is_decided_in_this_method": true, "net_moment_μB_per_formula_unit": 0.0, "site_moments_μB": {"Fe": [2.53, -2.53], "Co": [1.33, -1.33], "Sn": 0.0}, "with_spin_orbit": {"sizes_of_spin_moments_μB": {"Fe": 2.53, "Co": 1.33}}, "without_it_on_the_same_k_points": {"sizes_of_spin_moments_μB": {"Fe": 2.53, "Co": 1.34}}, "list_of_orders": [{"order": "the ground state's order (spins opposed in none of the Co–Fe pairs at 2.65 Å, 1/4 at 4.64 Å, none of the Fe–Fe pairs at 5.30 Å and 1/4 at 5.35 Å)", "energy_meV_per_magnetic_atom": -8.3}, {"order": "parallel spins", "energy_meV_per_magnetic_atom": 0}, {"order": "spins opposed in none of the Co–Fe pairs at 2.65 Å, half at 4.64 Å, none of the Fe–Fe pairs at 5.30 Å and half at 5.35 Å", "energy_meV_per_magnetic_atom": 16.7}, {"order": "Co opposed to Fe (spins opposed in all of the Co–Fe pairs at 2.65 Å, all at 4.64 Å, none of the Fe–Fe pairs at 5.30 Å and none at 5.35 Å) (1.0 μB on Co)", "energy_meV_per_magnetic_atom": 79}]}, "ground_state": {"method": "r²SCAN", "program": "dft", "energy_above_hull_meV_per_atom": 213}, "notes_on_the_results": {"notes": ["By their coarse meshes of k-points, the list's energies can be several meV off.", "Spins are parallel out to 2.66 Å, and opposed in 1/4 of the Co–Fe pairs at 4.64 Å and in none of the Co–Co pairs at 5.31 Å. The spins form (110) layers 4.6 Å apart, two up and two down.", "This is the lowest state found from 11 collinear starts. The list's distances and energies, per Fe or Co atom, are from rougher runs with fewer k-points, on the structure relaxed from parallel spins. With the two compared states relaxed and with the full k-points, this state lies 6.8 meV per Fe or Co atom below parallel spins. The list leaves out further states, from +28 up.", "In its magnetic order, a distortion shifts atoms by up to 0.02 Å, which is averaged out in the structure that is given."]}}